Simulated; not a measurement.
{"formula": "Pd", "space_group": "Fm-3m", "property": "dilute substitutional solute", "of": {"solute": "As"}, "method": {"name": "r²SCAN supercell, relaxed in a fixed cell and corrected for its strain", "program": "dft", "known_error": "In pure non-magnetic metals, plain r²SCAN missed 22 measured heats of solution by 0.13 eV on average and up to 0.5, 32 changes of volume by 0.6 Å³ and up to 3.8, with transition metals' the worst, and 18 bindings with a vacancy by 0.07 eV and up to 0.2, and all three heats at saturation were 0.3 to 0.7 eV too high; no magnet was checked in this functional."}, "notes": ["One atom of As took the place of one of Pd in a ferromagnetic supercell of 48 atoms that repeats every 9.6 Å, and the atoms were relaxed in the fixed cell.", "No site between the atoms was calculated. Each relaxation kept its starting symmetry, so a lower form with less would have been missed. Zero-point motion and the entropy of vibrations are left out."], "caution": "The crystal's structure or ground state is in some doubt; see the notes after the results.", "values": {"replaces": "Pd", "heat_of_solution_from_its_element_eV": -0.96, "heat_of_solution_at_saturation_eV": 0.68, "change_of_volume_Å3_per_solute_atom": -0.6}, "structure": {"cell": {"a": 3.912}, "sites": [["Pd", "4a", 0, 0, 0]], "relaxed_in": "r²SCAN", "starting_structure": "a measured one from the Crystallography Open Database"}, "ground_state": {"method": "r²SCAN", "program": "dft", "energy_above_hull_meV_per_atom": 0, "magnetic_order": "ferromagnetic"}, "notes_on_the_results": {"notes": ["Its heat of solution is −0.96 eV, counted from black As (space group Cmce, not its usual form), so dissolving it gives off heat. At saturation the heat is 0.68 eV, with a chemical potential, counted from the element at 0 K, of −1.64 eV for As, in equilibrium with solid Pd₅As from the Materials Project. The higher that is, the less dissolves.", "Relaxing moves the nearest atoms: 12 Pd by 0.02 Å inwards on average. By the cell's stress and the host's bulk modulus, each atom of As would shrink the crystal by 0.6 Å³, or 4% of a mean atom's volume. The As has next to no moment. It changes the crystal's net moment by −3.38 μB.", "The remaining notes are on the crystal's structure and ground state.", "Learned potentials relaxed some other structures of this formula and put them higher, and DFT didn't calculate them, so one may still be lower.", "DFT often gives a metal weak moments that the real one lacks, so this one's may not be real."]}, "run_times": {"this_property": ["Choice of a supercell: 4 s on 16 vCPUs (AMD EPYC).", "r²SCAN single point, 3 runs (1 atom, 10,368 k-points, spin-polarised): 42 to 52 s each on 4 vCPUs (AMD EPYC), summing to 2.3 min.", "r²SCAN single point (48 atoms, 6×6×6 k-mesh, spin-polarised): 5.7 min on 16 vCPUs (AMD EPYC).", "r²SCAN relaxation in a fixed cell, 2 runs (48 atoms, 3×3×3 k-mesh, spin-polarised, 4 steps): 67 to 95 s each on 16 vCPUs (AMD EPYC).", "Together these used 2.4 vCPU-hours.", "Its runs, timed or not, include those on the perfect crystal, but not any shared ones behind its elements' energies and its competing phases."]}}